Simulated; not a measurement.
{"series": "The residual resistivity of ZrN (rock salt) with H on sites of N", "what_changes": "their number", "about": "These values are gathered from the members' own records, and the series may have further members that aren't given here. A pair of members is compared in the methods that have both. The methods disagree on it if two put it in opposite orders, each by more than any stated margin, and it's otherwise too close to tell if one is within that margin. Signs are counted likewise. A percentage is null where the mean size is within the margin. Agreement between methods doesn't show that they're right.", "quantities": [{"quantity": "the residual resistivity, in µΩ·cm", "methods_and_checks": ["The Kubo–Greenwood formula on plane-wave DFT in VASP, with our own extrapolation from an added scattering rate η to none, in three random supercells of about 200 sites, with their atoms at rest after relaxations by a learned potential and then PBEsol. The cells' scatter leaves a value unsure by several per cent or more, in all the methods alike, so close members' order is unsure. We didn't calculate whether a crystal would hold so much disorder. We compared about 680 of our results with about 3 defects for each 100 sites, in PBEsol, with the dilute limit by another method and program, which they needn't match exactly. In hosts with ample carriers, about 530 defects with no spin gave a median of 0.99 times that limit, with four fifths between 0.78 and 1.22 times, and all between 0.3 and 2.5. Another 70 weak scatterers, whose limit is under 5 µΩ·cm, gave 0.8 to 2.3 times, and 34 that were run with spin 0.2 to 1.9. In semimetals and other hosts with few carriers, 46 gave 0.1 to 3.3 times. That leaves out the cases that we call unresolved and ten whose guests lay in another place, and no larger amount was compared. The functionals share these errors, so their spread is no bound on them. This method narrowly passed its lab check on crystals. r²SCAN (or PBEsol, for three with moments) was off by a factor of 1.32 on average, where our limit for passing is 1.35, against the measured residual resistivities of 21 crystals with 2 to 26% of vacancies or solutes. It gave 0.6 to 1.3 times the measured value, but 3.5 times for one nitride whose perfect crystal is unstable. It put in the right order all ten pairs that differ only in amount, and whose measured values differ by over 20%. None had interstitials or exchanged atoms, and none was of NiAl, TiN, Ru, Mo, Rh or Ir."], "members": [{"member": "2.9 for each 100 of all its sites, which is 6% of its N sites", "r²SCAN": 31.4, "PBEsol": 31.6, "LDA": 31.6}, {"member": "5.8 for each 100 of all its sites, which is 12% of its N sites", "r²SCAN": 66.3, "PBEsol": 65.7, "LDA": 65.6}, {"member": "12.0 for each 100 of all its sites, which is 24% of its N sites", "r²SCAN": 154.0, "PBEsol": 149.0, "LDA": 149.0}], "agreement": {"margin": 2.0, "all methods": {"on_each_member's_sign": {"agree": 3, "disagree": 0}, "on_each_pair's_order": {"agree": 3, "disagree": 0}}, "PBEsol against r²SCAN": {"on_each_member's_sign": {"agree": 3, "disagree": 0}, "on_each_pair's_order": {"agree": 3, "disagree": 0}, "mean_difference": -1.8, "mean_absolute_difference_as_percent_of_the_mean_size": 2.3, "mean_absolute_difference_in_changes_between_members_as_percent_of_their_mean_size": 4.2}, "LDA against r²SCAN": {"on_each_member's_sign": {"agree": 3, "disagree": 0}, "on_each_pair's_order": {"agree": 3, "disagree": 0}, "mean_difference": -1.83, "mean_absolute_difference_as_percent_of_the_mean_size": 2.3, "mean_absolute_difference_in_changes_between_members_as_percent_of_their_mean_size": 4.2}}}]}